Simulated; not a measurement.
{"formula": "Mg3Ir4Si", "space_group": "I4/mmm", "property": "relaxed structure and formation energy", "method": {"name": "r²SCAN", "program": "our DFT code", "known_error": "On alloys and other crystals with few anions or none in our tests, it missed measured formation enthalpies by 0.05 eV per atom and volumes by 1.5% on average. Its competing phases and elements may have used any of our builds. Put on one zero, their energies agreed within 0.13 meV per atom in nine of ten, but about one magnetic run in fifty ended in another state."}, "notes": ["A learned potential took the relaxation's first steps, and DFT finished it. No distortion of lower symmetry was looked for, except any that an order of spins or orbitals brings, so the crystal may be unstable against one.", "The values with spin–orbit coupling rest on a further run, with no atom moved. All the others leave it out. In our tests on six compounds, our DFT code and VASP differed by 0.01 eV per atom on average in the coupling's effect on the formation energy.", "The hull is built from a list of measured and predicted phases of these elements, in the same method. Most of those were relaxed by a learned potential and then loosely by DFT, which in a few left the potential's cell as it was.", "In our tests the cohesive energies of 22 transition metals missed by 0.4 eV per atom on average, and a compound carries its elements' errors in proportion.", "The states at the Fermi level are averaged over about 0.1 eV.", "A label such as Mg1 counts that element's sites, in the structure's order.", "The formation energy is relative to hcp Mg, fcc Ir and diamond Si.", "Our list of phases has no other structure of this formula, so none was compared."], "values": {"formation_energy_eV_per_atom": -0.536, "energy_above_hull_meV_per_atom": 23, "cohesive_energy_eV_per_atom": 5.32, "band_gap_eV": 0.0, "states_at_fermi_level_per_eV_per_atom": 0.25, "unenhanced_sommerfeld_coefficient_mJ_per_K2_per_mol_of_atoms": 0.6, "density_g_per_cm3": 12.9, "volume_Å3_per_atom": 13.99, "magnetic_order": "none", "formation_energy_with_spin_orbit_eV_per_atom": -0.509, "band_gap_with_spin_orbit_eV": 0.0, "states_at_fermi_level_with_spin_orbit_per_eV_per_atom": 0.29, "dimensions_of_bonding": 3, "is_polar": false, "nearest_neighbours_Å": {"Ir–Si": 2.58, "Mg–Ir": 2.58}, "neighbours": {"Mg1": "8 Ir at 2.58 Å, 4 Si at 3.02 Å and 2 Mg at 3.05 Å", "Mg2": "8 Ir (4 at 2.67 and 4 at 2.70 Å), 5 Mg (4 at 3.02 and 1 at 3.05 Å) and 1 Si at 3.10 Å", "Ir": "6 Mg (2 at 2.58, 2 at 2.67 and 2 at 2.70 Å), 2 Si at 2.58 Å and 5 Ir (1 at 2.89 and 4 at 3.02 Å)", "Si": "8 Ir at 2.58 Å and 6 Mg (4 at 3.02 and 2 at 3.10 Å)"}, "lowest_mixture_of_other_formulas": [{"formula": "Mg2Ir3Si", "space_group": "Cmmm", "share_of_atoms": 0.75, "formation_energy_eV_per_atom": -0.611, "structure_is_by_analogy": true}, {"formula": "MgIr", "space_group": "Cmce", "share_of_atoms": 0.25, "formation_energy_eV_per_atom": -0.401, "structure_is_from": "the Materials Project"}], "energy_above_that_mixture_meV_per_atom": 23}, "structure": {"cell": {"a": 4.268, "c": 12.292}, "sites": [["Mg", "2a", 0, 0, 0], ["Mg", "4e", 0, 0, 0.2479], ["Ir", "8g", 0, 0.5, 0.1177], ["Si", "2b", 0, 0, 0.5]], "relaxed_in": "r²SCAN", "before_relaxation": {"source": "a guess, made by putting other elements into another crystal's structure, and relaxing or resizing it with learned potentials", "space_group": "I4/mmm", "cell": {"a": 4.269, "c": 12.3}, "sites": [["Mg", "2a", 0, 0, 0], ["Mg", "4e", 0, 0, 0.2477], ["Ir", "8g", 0, 0.5, 0.1179], ["Si", "2b", 0, 0, 0.5]]}}, "notes_on_the_results": {"notes": ["The relaxed crystal is itself among the listed phases, one built by analogy with a form of Mg₃Rh₄Si.", "No lower state came from starting with parallel spins."]}, "run_times": {"relaxation_and_ground_state": ["The learned potential PET-MAD, first guess at the structure, which DFT may not use (8 atoms): 13 s on 4 vCPUs (AMD EPYC).", "Our DFT code, r²SCAN single point, 5 runs (8 atoms): from 6 s (256 k-points, light settings) to 12 s (800 k-points) on 4 vCPUs (AMD EPYC), summing to 45 s.", "Our DFT code, r²SCAN relaxation (8 atoms, 400 k-points, 5 steps): 13 s on 4 vCPUs (AMD EPYC).", "Our DFT code, r²SCAN relaxation (8 atoms, 800 k-points, 4 steps): 6 s on 16 vCPUs (AMD EPYC).", "Our DFT code, r²SCAN single point with band energies (8 atoms, 400 k-points, bands at 184 k-points): 20 s on 4 vCPUs (AMD EPYC).", "Our DFT code, r²SCAN single point with density of states (8 atoms, 147 k-points, 1,176-point k-mesh for the density of states): 13 s on 4 vCPUs (AMD EPYC).", "Our DFT code, r²SCAN+SOC single point with density of states (8 atoms, 147 k-points, 1,176-point k-mesh for the density of states): 13 s on 16 vCPUs (AMD EPYC).", "Together these used 12 vCPU-minutes."]}}